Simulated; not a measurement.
{"formula": "Y2Ag5Zn12", "space_group": "R-3m", "property": "orbital make-up of the electronic states", "method": {"name": "r²SCAN, with Löwdin's projections of the states", "program": "our DFT code", "known_error": "In our tests on 61 crystals, our DFT code and VASP agreed within 0.05 eV on a centre and 1 point on a share nine times in ten, but another choice of orbitals often changes a share by 10 to 60% of itself, and typically moves a centre by 0.1 eV, or by 0.3 for an early metal's d and 0.7 for a metal's p."}, "notes": ["Our DFT code projects the states on free atoms' orbitals, made orthogonal by Löwdin's method, and our own script averages over energy, so counts and shares are approximate.", "A shell's centre is the mean energy of the middle 80% of its filled states, over all its element's atoms, and its marks are the means around their 10% and 90% points. Its count includes its share of the bonds, so a formally empty shell has one too.", "In our tests against measurement (in arXiv:1505.05245 and arXiv:2007.11150), r²SCAN put the d states of Zn and Cd 1.6 to 3.2 eV too high.", "Energies are from the Fermi level, and states are counted down to −12 eV, or −17 for Y 4d and Zn 3d. A shell may have gaps between its marks, so its centre is a mean and needn't be a level. Weight in a distant band can pull a mark far out, and the centre too.", "Densities of states are of both spins, and are converged to about 5%, except beside narrow peaks and in dips. Those at the Fermi level are averaged over about 0.1 eV, so beside a steep edge they take in its tail.", "The d shell of Y is wide enough to take in part of the neighbours' states, so its weight in the filled states and at the Fermi level can be too high."], "caution": "Some of these results are doubtful; see the notes after them.", "values": {"filled_shells": {"Y 4d": {"electrons_per_atom": 2.7, "centre_eV": -2.05, "lower_mark_eV": -6.5, "upper_mark_eV": -0.3}, "Ag 4d": {"electrons_per_atom": 9.8, "centre_eV": -5.35, "lower_mark_eV": -6.9, "upper_mark_eV": -4.0}, "Zn 3d": {"electrons_per_atom": 10.0, "centre_eV": -7.61, "lower_mark_eV": -8.1, "upper_mark_eV": -7.0}}, "states_at_the_fermi_level_per_eV_per_atom": 0.35, "mean_states_per_eV_per_atom_in_ranges_from_the_fermi_level": {"−1.5 to 0 eV": 0.36, "−0.3 to 0 eV": 0.3, "0 to 0.3 eV": 0.32, "0 to 1.5 eV": 0.28}, "shares_at_the_fermi_level_percent": {"Y 4d": 34, "Ag 4d": 3, "Zn 3d": 1, "the rest": 61}, "states_at_the_fermi_level_per_eV_per_atom_of_its_element": {"Y 4d": 1.12, "Ag 4d": 0.043, "Zn 3d": 0.008}}, "structure": {"cell": {"a": 9.115, "c": 13.192}, "sites": [["Y", "6c", 0, 0, 0.3422], ["Ag", "6c", 0, 0, 0.1035], ["Ag", "9d", 0.5, 0, 0.5], ["Zn", "18f", 0.3031, 0, 0], ["Zn", "18h", 0.1597, 0.8403, 0.489]], "relaxed_in": "r²SCAN", "starting_structure": "a calculated one from the Alexandria database"}, "ground_state": {"method": "r²SCAN", "program": "our DFT code", "energy_above_hull_meV_per_atom": 32, "magnetic_order": "none"}, "notes_on_the_results": {"notes": ["Within 1.5 eV of the Fermi level the density of states, per eV and atom and averaged over about 0.1 eV, is highest (0.42) at −1.05 eV. Within 1.5 eV of the Fermi level it is lowest (0.20) at +1.45 eV.", "The rest of the states lies in shells that aren't named, such as most elements' outer s, or in no orbital, as between the atoms. At the Fermi level it is so large that the named shells are a poor description. Most metals' empty p shells aren't projected on, so their neighbours' counts and shares take in part of that weight."]}, "run_times": {"this_property": ["Our DFT code, r²SCAN single point with density of states (19 atoms, 6×6×6 k-mesh, 10×10×10 k-mesh for the density of states): 90 s on 16 vCPUs (Intel Xeon)."]}}